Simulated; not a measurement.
{"formula": "LiPd2Ge", "space_group": "Fm-3m", "property": "sound speeds, the Debye temperature, and rough estimates of the thermal conductivity", "method": {"name": "Christoffel's equation for sound, starting from the crystal as relaxed in revPBE", "program": "dft", "run_in": "revPBE", "by_quantity": ["Debye temperature, longitudinal speed of sound, transverse speed of sound: revPBE, from the elastic constants"], "in_general": "The elastic constants, from strained cells in the ground state's own method, give the speeds and the Debye temperature. Cahill's model gives the conductivity of a glass, and Slack's formula a rough one for the crystal, with no scattering calculated and the anharmonicity guessed from Poisson's ratio. In our test on 51 measured crystals, with r²SCAN's elastic constants, Slack's was typically off by a factor of 2.6, either way. The ground state's own program gives the stresses. Our own scripts fit the elastic constants to them, and apply the published formulas."}, "values": {"longitudinal_sound_speed_of_a_polycrystal_in_km/s": 4.24, "shear_sound_speed_of_a_polycrystal_in_km/s": 1.87, "Debye_mean_of_the_sound_speeds_in_km/s": 2.0, "highest_sound_speed_in_any_direction_in_km/s": 4.8, "lowest_sound_speed_in_any_direction_in_km/s": 1.04, "acoustic_impedance_of_a_polycrystal_in_MRayl": 35.9, "Debye_temperature_from_the_elastic_constants_in_K": 245, "least_lattice_thermal_conductivity_at_300_K_by_Cahill's_model_in_W/(m_K)": 0.7, "lattice_thermal_conductivity_at_300_K_by_Slack's_formula_in_W/(m_K)": null}, "structure": {"cell": {"a": 6.124}, "sites": [["Li", "4a", 0, 0, 0], ["Pd", "8c", 0.25, 0.25, 0.25], ["Ge", "4b", 0.5, 0.5, 0.5]], "relaxed_in": "revPBE", "starting_structure": "a calculated one from the Materials Project"}, "notes_on_the_results": {"notes": ["Sound, from the elastic constants by the DFT code's revPBE: in a polycrystal 4.24 km/s lengthwise and 1.87 in shear, from a bulk modulus of 113 GPa, a shear modulus of 29.6 GPa and a density of 8.46 g/cm³. Its acoustic impedance is 35.9 MRayl.", "The three waves' speeds in km/s are 3.84, 2.70 and 2.70 along a. Over all directions they range from 1.04 to 4.80.", "Debye temperature: 245 K, from a mean speed of 2.00 km/s, which is over the single crystal's directions and weights the slowest waves most.", "Cahill's model gives 0.70 W/(m K) at 300 K for the conductivity that its lattice would have as a glass, which is roughly the least that it could have.", "In revPBE it is a metal, whose electrons carry and scatter heat, so Slack's estimate is left out."]}, "run_times": {"this_calculation": ["revPBE relaxation in a fixed cell for the elastic constants, 2 runs (4 atoms, 17×17×17 k-mesh): 7 s (2 steps) and 15 s (3 steps) on 16 vCPUs."]}}